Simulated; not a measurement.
{"formula": "Na2TiSiS5", "space_group": "Cmc2_1", "property": "effective masses", "method": {"name": "r²SCAN without spin–orbit coupling or phonons, as the bare bands' conductivity masses, averaged over each edge's carriers at 300 K", "program": "The DFT code and BoltzTraP2 26.3.1", "known_error": "In our tests against HSE06 with spin–orbit coupling, r²SCAN's mean masses were 8% off for the electrons of 12 semiconductors and 13% off for the holes of nine, which were mostly too light."}, "notes": ["A carrier's mass is the harmonic mean over directions.", "The distance to the next band is the least at one k-point, among the states within 0.1 eV of the edge.", "Values are capped at 50 mₑ. A heavier mass is only rough, and the interpolation's noise can make it far too light.", "Coordinates of k are in the reciprocal axes of the conventional cell.", "The remaining notes are on the crystal's structure and ground state.", "The gap in r²SCAN is typically 20 to 30% too narrow, by our tests."], "values": {"electron_mass_mₑ": 2.1, "electron_masses_by_direction_mₑ": {"along a": 0.79, "along c": 6.8, "along b": "over 50"}, "electron_density_of_states_mass_mₑ": 4.4, "effective_density_of_conduction_states_at_300_K_per_cm3": 2.4e+20, "conduction_bottom_at": "Γ", "distance_to_the_next_conduction_band_eV": 0.0, "hole_mass_mₑ": 1.1, "hole_masses_by_direction_mₑ": {"along a": 0.38, "along c": 6.6, "along b": "over 50"}, "hole_density_of_states_mass_mₑ": 3.2, "effective_density_of_valence_states_at_300_K_per_cm3": 1.4e+20, "valence_top_at": "zone-boundary point k = (0, 1, 0)", "distance_to_the_next_valence_band_eV": 0.0}, "structure": {"cell": {"a": 3.519, "b": 17.176, "c": 12.46}, "sites": [["Na", "4a", 0, 0.1122, 0], ["Na", "4a", 0, 0.1219, 0.3503], ["Ti", "4a", 0, 0.223, 0.628], ["Si", "4a", 0, 0.431, 0.2462], ["S", "4a", 0, 0.0509, 0.6398], ["S", "4a", 0, 0.2896, 0.0011], ["S", "4a", 0, 0.3083, 0.2702], ["S", "4a", 0, 0.3468, 0.6684], ["S", "4a", 0, 0.4911, 0.3871]], "relaxed_in": "r²SCAN", "starting_structure": "a calculated one from the Alexandria database"}, "ground_state": {"method": "r²SCAN", "program": "dft", "energy_above_hull_meV_per_atom": 41, "magnetic_order": "none"}, "notes_on_the_results": {"notes": ["The conduction band comes within 0.02 eV of its bottom at the zone-boundary point k = (0, 1, 0) too.", "Electrons, whose edge lies at Γ: 0.79 mₑ along a, 6.80 along c and 1000 along b, with a harmonic mean of 2.13. Their band comes within 0.02 eV of that edge at the zone-boundary point k = (0, 1, 0), where the gap counts as direct. Their density-of-states mass, with all bands and valleys, is 4.44 mₑ. At the edge's own wavevector, the next band lies 0.09 eV higher. Among the states within 0.1 eV of the edge, that vertical distance falls to zero.", "Holes, whose edge lies at the zone-boundary point k = (0, 1, 0): 0.38 mₑ along a, 6.59 along c and 230 along b, with a harmonic mean of 1.08. Their density-of-states mass, with all bands and valleys, is 3.20 mₑ. At the edge's own wavevector, the next band lies 0.09 eV lower. Among the states within 0.1 eV of the edge, that vertical distance falls to zero."]}, "run_times": {"this_property": ["r²SCAN single point with band energies, 5 runs (18 atoms, 40 k-points): from 13 s (bands at 34 k-points) to 51 s (bands at 320 k-points) on 16 vCPUs (Intel Xeon), summing to 2.4 min.", "BoltzTraP2, band interpolation and Boltzmann transport (18 atoms, 6 bands, 278 irreducible k-points): 5 s on 4 vCPUs (AMD EPYC).", "Together these used 38 vCPU-minutes."]}}